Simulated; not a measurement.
{"formula": "Rb4Sr3UO8", "space_group": "R-3m", "property": "band gap", "method": {"name": "HSE06, without phonons or spin–orbit coupling, but for the values that name the coupling", "program": "dft", "known_error": "In our three tests on gaps that end in an empty f level, HSE06 without spin–orbit coupling lay 0 to 1.1 eV above the measured optical gap."}, "notes": ["The change that spin–orbit coupling makes to the gap is from HSE06 made self-consistent with it.", "Coordinates of k are in the reciprocal axes of the conventional cell."], "values": {"band_gap_eV": 2.67, "gap_type": "indirect", "valence_top_at": "Γ", "conduction_bottom_at": "zone-boundary point k = (0, 0, 1.5)", "least_direct_gap_eV": 2.71, "least_direct_gap_at": "Γ", "band_gap_with_spin_orbit_eV": 2.56, "least_direct_gap_with_spin_orbit_eV": 2.61}, "structure": {"cell": {"a": 7.353, "c": 19.475}, "sites": [["Rb", "3a", 0, 0, 0], ["Rb", "9e", 0.5, 0, 0], ["Sr", "9d", 0.5, 0, 0.5], ["U", "3b", 0, 0, 0.5], ["O", "6c", 0, 0, 0.23], ["O", "18h", 0.1393, 0.8607, 0.5595]], "relaxed_in": "r²SCAN", "starting_structure": "a calculated one from the Alexandria database"}, "ground_state": {"method": "r²SCAN", "program": "dft", "energy_above_hull_meV_per_atom": 45, "band_gap_eV": 1.14, "band_gap_with_spin_orbit_eV": 1.07, "magnetic_order": "none"}, "run_times": {"this_property": ["HSE06 single point (16 atoms, 4×4×4 k-mesh): 61 s on 16 vCPUs (Intel Xeon).", "HSE06 single point with band energies (16 atoms, 16 k-points, bands at 2 k-points): 52 s on 16 vCPUs (Intel Xeon).", "HSE06+SOC single point with band energies (16 atoms, 16 k-points, bands at 2 k-points): 3.4 min on 16 vCPUs (Intel Xeon).", "Together these used 84 vCPU-minutes."]}}